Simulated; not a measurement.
{"formula": "Hf2PTe2", "space_group": "R-3m", "property": "Bader charges", "method": {"name": "r²SCAN+rVV10, with Bader's analysis of the density", "program": "our DFT code", "known_error": "In our tests on over 100 crystals, our DFT code's and VASP's mean charges of an element differed by 0.01 e in the median, and by about 0.3 e at most, in perchlorates, where our DFT code's match a calculation with all the electrons."}, "notes": ["A Bader charge is not an oxidation state: in a salt it's usually smaller, and in an alloy it also counts how the atoms share the space.", "Our own script averages the atoms' charges, and gives any maximum of the density on a bond between two like atoms of a non-metal or metalloid to those atoms.", "Electrons between the atoms, as in an electride, count as an atom's unless the density has a maximum there.", "The values leave out spin–orbit coupling."], "values": {"mean_charges_e": {"Hf": 1.75, "P": -1.88, "Te": -0.81}, "mean_basin_volumes_Å3": {"Hf": 13.9, "P": 23.6, "Te": 36.1}}, "structure": {"cell": {"a": 3.805, "c": 29.564}, "sites": [["Hf", "6c", 0, 0, 0.3814], ["P", "3a", 0, 0, 0], ["Te", "6c", 0, 0, 0.2228]], "relaxed_in": "r²SCAN+rVV10", "starting_structure": "a calculated one, made by putting other elements into a structure from the Materials Project or the Crystallography Open Database and relaxing it with the learned potential PET-OMat"}, "ground_state": {"method": "r²SCAN+rVV10", "program": "our DFT code", "energy_above_hull_meV_per_atom": 0, "magnetic_order": "none"}, "run_times": {"this_property": ["Our DFT code, r²SCAN+rVV10 single point with Bader charges (5 atoms, 784 k-points): 16 s on 4 vCPUs (AMD EPYC)."]}}